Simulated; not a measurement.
{"formula": "ZrNi4Ru", "space_group": "F-43m", "property": "plasma frequency and Fermi velocity", "method": {"name": "r²SCAN", "program": "The DFT code and BoltzTraP2 26.3.1", "known_error": "In our tests on 28 metals, its plasma frequencies missed the measured ones by 13% in the median and were mostly too high, most of all in the magnets Fe and FeSn, at 1.7 and 2.6 times the measured."}, "notes": ["BoltzTraP2 interpolated the bands from 104 irreducible k-points. The sums over the Fermi surface are at 300 K, without spin–orbit coupling. The plasma frequency is Drude's, unscreened. All electrons are taken to have one mean free path λ, which isn't calculated. Correlations that make electrons heavier are left out.", "These are the figures of the magnetic order that is given, and can change much with that order.", "The remaining notes are on the crystal's structure and ground state.", "r²SCAN can give a metal moments that are too large, or that the real one lacks, and can choose the wrong order."], "caution": "The crystal's structure or ground state is in some doubt; see the notes after the results.", "values": {"plasma_frequency_eV": 2.99, "rms_fermi_velocity_1e5_m_per_s": 1.76, "resistivity_times_mean_free_path_1e-16_ohm_m2": 11.5, "spin_polarisation_of_current_percent": 7}, "structure": {"cell": {"a": 6.721}, "sites": [["Zr", "4a", 0, 0, 0], ["Ni", "16e", 0.6238, 0.6238, 0.6238], ["Ru", "4c", 0.25, 0.25, 0.25]], "relaxed_in": "r²SCAN", "starting_structure": "a calculated one from the Alexandria database"}, "ground_state": {"method": "r²SCAN", "program": "dft", "energy_above_hull_meV_per_atom": 57, "magnetic_order": "ferromagnetic"}, "notes_on_the_results": {"notes": ["The mean plasma frequency is 2.19 eV for the majority spin and 2.04 eV for the minority spin, which add in squares. In these sums the two spins have 0.24 and 1.16 states per eV and atom, with root-mean-square velocities of 3.13 and 1.32 × 10⁵ m/s. With one relaxation time, the current's spin polarisation is 7%, in favour of the majority spin.", "The remaining notes are on the crystal's structure and ground state.", "The ground state leaves out spin–orbit coupling, which is strong on Ru, and can change or remove the moments, and with them the order and any gap."]}, "run_times": {"this_property": ["r²SCAN single point with band energies, 2 runs (6 atoms, 11×11×11 k-mesh, spin-polarised): 30 s (bands at 45 k-points) and 39 s (bands at 104 k-points) on 4 vCPUs (Intel Xeon).", "r²SCAN single point with band energies (6 atoms, 11×11×11 k-mesh, bands at 320 k-points, spin-polarised): 22 s on 16 vCPUs (Intel Xeon).", "BoltzTraP2, band interpolation and Boltzmann transport, 2 runs (6 atoms, 12 bands): 5 s (45 irreducible k-points) and 5 s (104 irreducible k-points) on 4 vCPUs (AMD EPYC).", "Together these used 11 vCPU-minutes."]}}